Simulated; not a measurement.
{"formula": "C7H8N2OS2", "space_group": "P-1", "property": "spin–orbit splittings at the band edges", "method": {"name": "r²SCAN with spin–orbit coupling", "program": "dft", "known_error": "In our tests on 11 semiconductors with no atom heavier than tellurium, r²SCAN's split-off energies were typically 5% under the measured ones (in Carrier and Wei, arXiv:cond-mat/0403409), while its gaps are usually too narrow, and its spin splittings have had only one test against measurement (Sakano et al., arXiv:1205.3005)."}, "notes": ["The bands, and so the gap, were made self-consistent with spin–orbit coupling, with no atom moved.", "The crystal has an inversion, which with time reversal keeps every level twofold, so no band's spins are split.", "Coordinates of k are in the reciprocal axes of the conventional cell."], "caution": "The crystal's structure or ground state is in some doubt; see the notes after the results.", "structure": {"cell": {"a": 3.88, "b": 8.757, "c": 12.716, "alpha": 94.96, "beta": 92.26, "gamma": 98.97}, "sites": [["C", "2i", 0.0375, 0.4713, 0.1465], ["C", "2i", 0.1753, 0.8152, 0.5297], ["C", "2i", 0.2477, 0.1863, 0.1167], ["C", "2i", 0.3008, 0.6802, 0.505], ["C", "2i", 0.3116, 0.8176, 0.3646], ["C", "2i", 0.3498, 0.8792, 0.2654], ["C", "2i", 0.3888, 0.6809, 0.398], ["H", "2i", 0.0523, 0.4479, 0.7945], ["H", "2i", 0.0745, 0.8653, 0.6002], ["H", "2i", 0.1655, 0.5674, 0.9159], ["H", "2i", 0.2732, 0.5274, 0.1128], ["H", "2i", 0.3263, 0.5923, 0.5576], ["H", "2i", 0.4017, 0.9741, 0.0927], ["H", "2i", 0.4543, 0.8069, 0.2041], ["H", "2i", 0.4979, 0.5939, 0.3504], ["O", "2i", 0.1801, 0.8994, 0.4453], ["N", "2i", 0.2669, 0.0126, 0.2475], ["N", "2i", 0.3153, 0.0509, 0.1477], ["S", "2i", 0.1216, 0.3111, 0.2178], ["S", "2i", 0.2867, 0.2245, 0.991]], "relaxed_in": "r²SCAN+rVV10", "starting_structure": "a measured one from the Crystallography Open Database"}, "values": {"r²SCAN_gap_without_the_coupling_eV": 1.96, "r²SCAN_gap_with_the_coupling_eV": 1.96, "valence_top_at": "near k = (0.01, 0.29, −0.38)", "conduction_bottom_at": "zone-boundary point k = (−0.5, 0.5, 0.5)", "valence_spin_splitting_meV": 0, "valence_spin_splitting_coefficient_α_eV_Å": 0, "conduction_spin_splitting_meV": 0, "conduction_spin_splitting_coefficient_α_eV_Å": 0}, "ground_state": {"method": "r²SCAN+rVV10", "program": "dft", "energy_above_hull_meV_per_atom": 300, "magnetic_order": "none"}, "notes_on_the_results": {"notes": ["Without the coupling, neither edge is a threefold level that lies clear of the other bands, so no split-off energy is given.", "The remaining notes are on the crystal's structure and ground state.", "Its volume ends 8% smaller than in the measured structure from which it began. The calculation leaves out thermal and zero-point expansion.", "In our tests on crystals of molecules, so narrow a gap in r²SCAN+rVV10 was typically 25 to 40% narrower than HSE06's, which may itself be too narrow."]}, "run_times": {"this_property": ["r²SCAN single point, 2 runs (40 atoms): 6 s (24 k-points) and 13 s (112 k-points) on 16 vCPUs (AMD EPYC).", "r²SCAN single point with band energies, 2 runs (40 atoms, 24 k-points): 11 s (bands at 44 k-points) and 16 s (bands at 110 k-points) on 16 vCPUs (AMD EPYC).", "r²SCAN+SOC single point with band energies (40 atoms, 24 k-points, with a search for the band edges over many further k-points): 26 s on 16 vCPUs (AMD EPYC).", "Together these used 19 vCPU-minutes."]}}